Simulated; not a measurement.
{"formula": "V2Ga5", "space_group": "P4/mbm", "property": "phonon-limited electrical resistivity", "method": {"name": "An attempt at harmonic phonons and their coupling to the electrons by linear response in r²SCAN, without spin–orbit coupling, and then at the Boltzmann equation, whose result our own script scales to the converged plasma energy", "program": "dft", "known_error": "In our tests it gave 0.35 to 1.6 times the measured resistivities of 37 compounds, and typically 0.85 times."}, "caution": "Some of these results are doubtful; see the notes after them.", "values": {"resistivity_300K_microohm_cm": null}, "structure": {"cell": {"a": 8.952, "c": 2.699}, "sites": [["V", "4g", 0.1797, 0.6797, 0], ["Ga", "2c", 0, 0.5, 0.5], ["Ga", "8j", 0.06, 0.2038, 0.5]], "relaxed_in": "r²SCAN", "starting_structure": "a measured one from the Crystallography Open Database"}, "ground_state": {"method": "r²SCAN", "program": "dft", "energy_above_hull_meV_per_atom": 0, "magnetic_order": "antiferromagnetic"}, "notes_on_the_results": {"notes": ["No value is given. The ground state has moments, which a run in PBEsol didn't keep, and this calculation is of the crystal without them.", "The run for the linear response has 2.7 times as many states at the Fermi level as the ground state's, so its coupling could be that of another state. Relaxed again, its volume is 2.6% smaller. The run's numbers follow all the same. They may be far off.", "The DFT code relaxed the crystal again in r²SCAN, where its volume is 2.6% smaller. Linear response gave its harmonic phonons and their coupling to the electrons, on a mesh that stands for a supercell 12 Å wide. The electrons' smearing of 0.4 eV, with which the phonons were calculated, can hide a weak charge-density wave. For the sums over the Fermi surface, the phonons and their coupling were interpolated onto a much denser mesh.", "By the Boltzmann equation, phonons give a perfect crystal 84.8 μΩ cm at 300 K, as the inverse of its mean conductivity. It is 138 in the plane of a and b, and 47.9 along c.", "Carriers, in r²SCAN: a plasma energy of 2.77 eV, 0.51 states per eV per atom at the Fermi level, and a root mean square speed of 0.29 × 10⁶ m/s. The plasma energy is a root mean square over directions. It is 2.48 in the plane of a and b, and 3.27 along c. The density of states is averaged over much less than 0.1 eV, and a mean over that range differs from it.", "Scattering: λ = 0.88, and λ_tr = 0.69 with each collision counted by how much it turns the current. Half of λ_tr comes from phonons under 17.4 meV. The lifetime, by Drude's formula, is 7.53 fs.", "In μΩ cm, the resistivity is 1207 λ_tr over the square of the plasma energy in eV, times 0.95 for how fully 300 K excites the phonons, and times 0.83 for the rest: the current favours the states that scatter least, and the bands change within kT of the Fermi level. With only the temperature and the phonons' excitation changed, as in Ziman's formula, it rises by 0.369% per K at 300 K, and falls to 12.3 μΩ cm at 77 K, where that formula errs high. Half of the resistivity at 77 K comes from phonons under 13.1 meV.", "The mean free path, weighted by the current, is 3.30 nm. A square wire 8 nm wide along c, the best of three directions at right angles, would have 63.2 μΩ cm, if its walls scatter every electron diffusely. Wires in other directions may differ: in our two tests on cubic metals, they gave up to 7% more in NiAl, and about twice as much in ReO₃.", "By Drude's formula, the resistivity is scaled from the plasma energy on the Fermi surface's mesh to the converged one. The mean free path isn't scaled, and its change with the mesh isn't given. With an eighth of the points on the mesh for the Fermi surface, the resistivity comes out 1% lower, and changes by up to 2% along single directions, and the wire's differs by 2%. The full mesh's density of states is within 3% of the converged one. The phonons' own mesh wasn't refined. At q = (0, 0, 0.5), q = (0.5, 0, 0), q = (0.5, 0, 0.5) and q = (0.5, 0.5, 0) in the reciprocal axes of the cell that is given, where a distortion would double the primitive cell, the phonons are merely interpolated, so an instability there could be missed.", "The remaining notes are on the crystal's structure and ground state.", "Only some starts reach its moments, and DFT often gives such a metal moments that the real one lacks, so this one's may not be real."]}, "run_times": {"this_property": ["r²SCAN single point, 2 runs (14 atoms): 7 s (40 k-points) and 22 s (416 k-points) on 4 vCPUs (AMD EPYC).", "r²SCAN relaxation (14 atoms, 162 k-points, 6 steps): 10 s on 16 vCPUs (AMD EPYC).", "r²SCAN DFPT electron–phonon coupling with its ground state, Boltzmann resistivity and Eliashberg equations (14 atoms, 162 k-points, 6-point q-mesh, 3,072-point fine k- and q-mesh): 2.0 h on 60 vCPUs (Intel Xeon).", "Together these used 122 vCPU-hours."]}}